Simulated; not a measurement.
{"formula": "Co2VGa", "space_group": "Fm-3m", "property": "relaxed structure and ground state", "method": {"name": "r²SCAN", "program": "dft", "in_general": "The crystal is relaxed with density functional theory in a plane-wave PAW code, using r²SCAN, a meta-GGA functional, with spin. DFT starts from a learned potential's guess (PET-MAD or PET-OMat) where that lies near the starting structure, and from the starting structure too where the guess goes far. A few collinear magnetic orders are tried wherever a moment survives, and the relaxation keeps the starting symmetry unless such an order lowers it. All this is at 0 K, for perfectly ordered crystals, without zero-point energy, spin–orbit coupling, a Hubbard U or long-range dispersion forces.", "caveats": ["r²SCAN puts the magnetic metals Cr, Fe and Co too low in energy beside many of their compounds, so one that has been made can seem unstable, most of all where that element is among its competing phases. In our tests, the formation energies of CoSb, Co₂P, Zr₂Co, HfCo₂, FeGe, FeSi and Cr₃Si lay about 0.1 to 0.2 eV per atom above measured ones, but those of Pt's alloys with Cr or Fe (CrPt₃, FePt, FePt₃ and Fe₃Pt) lay about as far below."]}, "notes": ["r²SCAN puts the magnetic metals Cr, Fe and Co too low in energy beside many of their compounds, so one that has been made can seem unstable, most of all where that element is among its competing phases. In our tests, the formation energies of CoSb, Co₂P, Zr₂Co, HfCo₂, FeGe, FeSi and Cr₃Si lay about 0.1 to 0.2 eV per atom above measured ones, but those of Pt's alloys with Cr or Fe (CrPt₃, FePt, FePt₃ and Fe₃Pt) lay about as far below."], "structure": {"cell": {"a": 5.718}, "sites": [["Co", "8c", 0.25, 0.25, 0.25], ["V", "4a", 0, 0, 0], ["Ga", "4b", 0.5, 0.5, 0.5]], "relaxed_in": "r²SCAN", "starting_structure": "a measured one from the Crystallography Open Database", "before_relaxation": {"space_group": "Fm-3m", "cell": {"a": 5.782}, "sites": [["Co", "8c", 0.25, 0.25, 0.25], ["V", "4a", 0, 0, 0], ["Ga", "4b", 0.5, 0.5, 0.5]]}}, "values": {"volume_Å3_per_atom": 11.69, "density_g_per_cm3": 8.47, "formation_energy_eV_per_atom": -0.318, "cohesive_energy_eV_per_atom": 4.56, "band_gap_eV": 0.0, "magnetic_order": "ferromagnetic", "net_spin_moment_μB_per_formula_unit": 2.0, "largest_atomic_spin_moment_μB": 1.12}, "measured": ["Measured at an unlisted temperature: a = 5.782 Å (Dopovidi Akademii Nauk Ukrains'koi RSR, page 1329, 1962; COD 1524871). The relaxed volume is 3.3% smaller."], "notes_on_the_results": {"notes": ["Relaxed Co₂VGa: space group Fm-3m, 4 atoms in the primitive cell, 11.69 Å³ per atom, 8.47 g/cm³", "Neighbours: Co has 4 V at 2.48 Å, 4 Ga at 2.48 Å and 6 Co at 2.86 Å. V has 8 Co at 2.48 Å and 6 Ga at 2.86 Å. Ga has 8 Co at 2.48 Å and 6 V at 2.86 Å.", "Formation energy: −0.318 eV per atom, from ferromagnetic fcc Co (space group Fm-3m, lower in r²SCAN than its usual form), bcc V (space group Im-3m) and α-Ga (space group Cmce).", "Magnetism: ferromagnetic, with a net moment of 2.00 μB per formula unit (μ₀M = 0.499 T). The moments within atomic spheres, whose radii are about 0.4 of each atom's shortest bond and so grow with it, are Co 1.12 μB.", "This is the lowest state found from eight collinear starts. On the structure relaxed from parallel spins, rougher runs with fewer k-points give the states these energies in meV per Co, by the share of Co–Co pairs that are opposed: parallel, 0; 1/6 at 2.86 Å, +43; 1/3 at 2.86 Å, +106; half at 2.86 Å, +110; all at 2.86 Å, +286. With each relaxed and with the full k-points, the best other state of short period lies 94 meV per Co higher. An order that turns over less often, as with two layers up and two down, or unevenly, as with one spin in four, lies closer to parallel spins, at +38 meV per Co with the full k-points, but isn't counted as the best other state. The list leaves out further states, from +115 up.", "Band gap (r²SCAN): none, so it is a metal. Its electrons could fill whole bands, but these overlap the next by at least 0.85 eV. The density of states at the Fermi level, averaged over about 0.1 eV, is 0.28 per eV per atom. Its spin polarisation is 100%, in favour of the majority spin. It is a half-metal: the minority spin has a gap of 0.41 eV, with the Fermi level 0.16 eV above the gap's lower edge."]}, "run_times": {"this_calculation": ["r²SCAN single point, 11 runs: from 5 s (4 atoms, 6×6×6 k-mesh, spin-polarised) to 72 s (8 atoms, 864 k-points, spin-polarised) on 4 vCPUs (Intel Xeon), summing to 3.4 min.", "r²SCAN single point (16 atoms, 432 k-points, spin-polarised): 21 s on 16 vCPUs (Intel Xeon).", "r²SCAN relaxation (4 atoms, 9×9×9 k-mesh, spin-polarised, 5 steps): 13 s on 4 vCPUs (Intel Xeon).", "r²SCAN relaxation, 6 runs (spin-polarised): from 9 s (4 atoms, 17×17×17 k-mesh, 4 steps) to 29 s (16 atoms, 432 k-points, 5 steps) on 16 vCPUs, summing to 1.7 min.", "r²SCAN single point (4 atoms, 9×9×9 k-mesh, spin-polarised, light settings): 11 s on 4 vCPUs (Intel Xeon).", "r²SCAN single point with band energies, 2 runs (4 atoms, 17×17×17 k-mesh, spin-polarised): 17 s (bands at 5 k-points) and 23 s (bands at 145 k-points) on 4 vCPUs (Intel Xeon).", "Together these used 50 vCPU-minutes."]}}